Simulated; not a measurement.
{"title": "Cl(g) + H* → HCl(g), at a surface C atom on H-covered 4H-SiC(000-1)", "sort": "abstraction by a radical", "process": "epitaxy on 4H-SiC from the vapour, or its doping, pretreatment or contamination", "equation": "Cl(g) + H* → HCl(g)", "surface": "H-covered 4H-SiC(000-1): the face that ends in C. Each dangling bond bears H. The site is a surface C atom. In the equation, * marks a group on the surface.", "molecules": ["atomic chlorine"], "series": [{"series": "abstraction by a radical, as the reaction changes (crystal: 4H-SiC; face: (000-1); cover of the other sites: H; at a surface C atom)", "what_changes": "the reaction", "here": "Cl(g) + H* → HCl(g)"}, {"series": "abstraction by a radical, as the face changes (reaction: Cl(g) + H* → HCl(g); crystal: 4H-SiC; cover of the other sites: H)", "what_changes": "the face", "here": "(000-1), at a surface C atom"}], "method": {"slab": "The slab has 8 atomic layers, and was built at the bulk's r²SCAN+rVV10 lattice constants. Its lowest two layers are held, as is the underside's ending of H. The top's reconstruction and cover were chosen, and weren't tested against others. For this record DFT relaxed all but the 36 held atoms of the slab's 120 (Si₄₈C₄₈H₂₄), in a periodic cell of 10.65 by 10.65 Å at 120° (0.98 nm²) that is 25 Å high. Any DFT that went into making the slab beforehand, as for its lattice constants, was done in our DFT code, another plane-wave PAW code.", "dft": "Plane-wave PAW DFT in VASP 6.6.1, with a cutoff of 500 eV, a 2×2 mesh of k-points shifted from Γ by 0.5 and 0.5 of a step, Gaussian smearing of 0.02 eV and a dipole correction. Each gas is one molecule in a box, at the same cutoff. The PAW datasets are VASP's C_GW_new, Cl_h, H_GW and Si, whose projectors are applied in real space on slabs. Structures were converged on r²SCAN+rVV10's own forces, to 0.03 eV/Å unless a doubt says otherwise, by our optimiser, in which a learned potential only chooses the next point. Each energy is then a single point from a fresh start, with its total moment held at a whole number. Where a closed shell on a slab had orbitals that polarise easily, or a narrow gap, a start with opposed moments was tried too, and a triplet if that won, if the gap was narrow or, in r²SCAN+rVV10, if one atom had filled and empty levels close together. A molecule with a small gap was tried at other total moments. Other methods began from r²SCAN+rVV10's moments, and on a slab kept an open shell's total. The lowest state is given, and that search can miss a lower one. The values in HSE06-D3(BJ), rev-vdW-DF2 and RPBE are such single points on r²SCAN+rVV10's structures, and not those methods' own minima or saddles. RPBE has no dispersion term, so can put a state that dispersion binds, as it does a large adsorbed molecule, far too high. Short launches in RPBE start each run, seed its spins, and print the charges of r²SCAN+rVV10's orbitals, which they then hold still. Their energies and forces, of which VASP can warn, aren't used.", "search": "Paths were searched with the potential PET-MAD (PET-MAD-S 1.6, learned from r²SCAN without spin), with D3(BJ) added. From 1 choice of reacting atoms it relaxed 80 poses with the bonds half made, tried to climb from 6 of them to saddles, and drove the bonds from 10 other starts, and found 10 paths, repeats included. One of the lowest paths was then tried in DFT. A lower path, or another reaction altogether, may exist. Any barrier between the gas and the path's start wasn't searched for in DFT.", "clusters": "A value “on a cluster” is the slab's in HSE06-D3(BJ), plus the named method's less HSE06-D3(BJ)'s on CH10ClSi3, which is cut from each structure around the reacting atoms, with H on its 9 cut bonds. A gas is its own cluster. Those runs are PySCF's, all-electron and scalar-relativistic (X2C), with density fitting and no counterpoise correction. The functionals are in x2c-TZVPPall with added diffuse functions, and the VV10 and rVV10 terms are evaluated on densities that were converged without them. CCSD(T) is on restricted Hartree–Fock orbitals in x2c-TZVPPall, with a frozen core, and without the empty natural orbitals that MP2 and HSE06 hardly fill. MP2 adds those orbitals and the step to x2c-QZVPPall with diffuse functions, without extrapolating. Whatever the cluster leaves out, such as most of a molecule's binding by dispersion, stays the hybrid's. As a test of the cut, the change from r²SCAN+rVV10 to HSE06-D3(BJ) in the reaction energy differs by 0.03 eV between cluster and slab, or 18% of that value. In six other cases, ωB97M-V's values on a cluster lay a mean 0.07 eV (6%) from its values on the whole slab in our DFT code, mostly binding more, and 0.19 eV (25%) for one adsorption.", "zero_point_terms": "They are harmonic, from the vibrations of 6 atoms at and around the reacting bonds, with all the others held. Each is for r²SCAN+rVV10's own states, and needn't suit a method whose value is between others. DFT's are from central differences of 0.03 Å, which soften the turning of an X–H, so that a free H₂'s or HF's reads up to about 200i cm⁻¹. "}, "known_errors": ["This sort of step missed our check against measurements. Against 3 measured activation energies for an H atom to take hydrogen from silicon or diamond, with zero-point terms added and the lowest of our mechanisms for each, r²SCAN+rVV10 was off by 0.15 eV on average (131% of their mean size), and too low in each. Most of that error is diamond's, as silicon has almost no barrier. These checks, and any counts of repeated searches, are from calculations in our DFT code, another code. On our DFT code's structures for 81 cases, VASP's barriers and energies differed from that code's by a mean 0.016 eV in r²SCAN+rVV10 (1.4% of their mean size), by 0.009 eV or less in HSE06-D3(BJ) and RPBE (under 1%), and by 0.031 eV in rev-vdW-DF2 (3%). In the 38 quickest of 64 cases that were repeated whole, r²SCAN+rVV10's values differed by a median 0.013 eV (1%). But three of those searches ended with another path or site, and had values up to fourfold, or 1.5 eV, apart.", "In 94 random steps of this kind, a second search with two to four times the tries found a path more than 0.1 eV lower, or one with no barrier, in 6, where barriers averaged 1.0 eV. Six slower ones hadn't ended, and neither search can find a mechanism that wasn't among its routes.", "In our DFT code, a finer k-mesh moved barriers and reaction energies by under 0.01 eV on average (under 1%), and by 0.17 eV at most.", "Energies are electronic ones, extrapolated to no smearing, with no zero-point, thermal or entropy terms and no spin–orbit coupling. They hold for this slab and coverage, and the slab's size wasn't varied for this case."], "doubts": ["Some of these results are doubtful; see the notes after them."], "reacting_bonds": {"site_and_mechanism": "the radical bonds to the H atom", "bonds_to_form": ["Cl121–H119"], "bonds_to_break": ["C6–H119"]}, "outcome": "No saddle was found. The atoms were dragged into the product's bonding, and fell out of it when they were let go. So as far as it was followed, the step needs only the rise to the products apart. The rest of the way to the gas wasn't calculated.", "values": [{"quantity": "rise with no saddle", "definition": "The energy of the products apart less that of the path's start. r²SCAN+rVV10 found no saddle on the way. The other methods didn't test for one.", "eV": {"r²SCAN+rVV10": 0.86, "CCSD(T) on a cluster": null, "HSE06-D3(BJ)": 0.59, "rev-vdW-DF2": 1.08, "RPBE": 0.71, "ωB97M-V on a cluster": null}, "agreement": "The slab's 3 methods with dispersion span 0.49 eV, or 57% of r²SCAN+rVV10's value.", "zero_point_term_to_add_eV": {"r²SCAN+rVV10": -0.12}}, {"quantity": "adsorption energy, with the surface already a radical", "definition": "The energy of the path's start less that of the reactants apart. In that state the surface already has unpaired spins, so the gas isn't merely adsorbed. Only places near the reacting sites were searched.", "eV": {"r²SCAN+rVV10": -1.05, "CCSD(T) on a cluster": null, "HSE06-D3(BJ)": -0.69, "rev-vdW-DF2": -1.27, "RPBE": -0.97, "ωB97M-V on a cluster": null}, "agreement": "The slab's 3 methods with dispersion agree on the sign, and span 0.58 eV, or 55% of r²SCAN+rVV10's value. RPBE, without dispersion, has the same sign as r²SCAN+rVV10.", "zero_point_term_to_add_eV": {"r²SCAN+rVV10": 0.0}}, {"quantity": "reaction energy", "definition": "The energy of the products apart less that of the reactants apart. It's negative where the step releases energy. The surface after was relaxed from this path's end, and may not be in its lowest form.", "eV": {"r²SCAN+rVV10": -0.19, "CCSD(T) on a cluster": 0.02, "HSE06-D3(BJ)": -0.1, "rev-vdW-DF2": -0.19, "RPBE": -0.25, "ωB97M-V on a cluster": -0.03}, "agreement": "The slab's 3 methods with dispersion agree on the sign, and span 0.09 eV, or 47% of r²SCAN+rVV10's value. RPBE, without dispersion, has the same sign as r²SCAN+rVV10.", "zero_point_term_to_add_eV": {"r²SCAN+rVV10": -0.11}}], "notes": ["CCSD(T) on a cluster gave no energy for the path's start. A closed shell or a doublet on the cluster can't stand for the slab's spin.", "ωB97M-V on a cluster gave no energy for the path's start. A closed shell or a doublet on the cluster can't stand for the slab's spin.", "HSE06-D3(BJ)'s values, and any that build on them, are less sure for the path's start, where r²SCAN+rVV10's gap is under 0.3 eV, since exact exchange on so few k-points can open a false gap.", "HSE06-D3(BJ)'s exact exchange is on VASP's coarser grid (PRECFOCK = Fast). "], "states": {"about": "All of these are r²SCAN+rVV10's, unless a key names another method. An atom's number is its place in the cell, and a bonded neighbour is any atom within about 1.3 times the sum of the covalent radii, which at a saddle can be a mere contact. Energies count from the surface before the step, with any arriving gas far away. Stiff vibrations are the harmonic ones above 1300 cm⁻¹, of the atoms around the reacting bonds alone. An atom's moment is that within its Voronoi cell. A slab's gap and edges are those of the whole thin slab at its k-points, surface states and underside included, so they aren't the material's own. Those points omit Γ, so they can overstate even the slab's gap, and serve only to compare states. Where a molecule has no bound empty level, its LUMO is a state of its box. The dipole is the whole cell's, and is positive where its positive end is on top. Bader's charges are from VASP's smooth valence density, in basins that critic2 found, and in tests lay up to 0.23 e from those of our DFT code (about 6% of Si's, and 10% of H's). ", "in_order": [{"state": "the surface before the step", "is": "a minimum", "lengths_Å": {"C6–H119": 1.1}, "stiff_vibrations_per_cm": [2988], "bonded_neighbours_Å": {"C6": "H119 1.10, Si20 1.87, Si17 1.87, Si16 1.87", "H119": "C6 1.10"}, "bader_charges_e": {"C6": -2.1, "H119": 0.01}, "gap_eV": {"r²SCAN+rVV10": 3.24, "HSE06-D3(BJ)": 3.82}, "band_edges_from_the_vacuum_eV": {"r²SCAN+rVV10": {"highest_filled": -4.17, "lowest_empty": -0.93}, "HSE06-D3(BJ)": {"highest_filled": -4.52, "lowest_empty": -0.71}}, "dipole_e_Å": 1.12}, {"state": "the arriving gas", "is": "an atom of Cl", "bonded_neighbours_Å": {"Cl121": "none"}, "bader_charges_e": {"Cl121": 0.0}, "moments_muB": {"molecule": 1.0, "Cl121": 1.0}}, {"state": "the path's start", "is": "a minimum", "energy_eV": -1.05, "lengths_Å": {"Cl121–H119": 2.33, "C6–H119": 1.11}, "stiff_vibrations_per_cm": [2867], "bonded_neighbours_Å": {"C6": "H119 1.11, Si17 1.86, Si16 1.86, Si20 1.87", "H119": "C6 1.11", "Cl121": "none"}, "bader_charges_e": {"C6": -2.2, "H119": 0.15, "Cl121": -0.56}, "moments_muB": {"cell": 1.0, "Cl121": 0.35}, "gap_eV": {"r²SCAN+rVV10": 0.0, "HSE06-D3(BJ)": 0.0}, "dipole_e_Å": -0.03}, {"state": "the path's end", "is": "no minimum, but the point to which the atoms were dragged", "energy_eV": -0.41, "lengths_Å": {"Cl121–H119": 1.29, "C6–H119": 2.85}}, {"state": "the surface after the step", "is": "a minimum", "bonded_neighbours_Å": {"C6": "Si17 1.84, Si20 1.84, Si16 1.84"}, "bader_charges_e": {"C6": -2.21}, "moments_muB": {"cell": 1.0, "C6": 0.74}, "gap_eV": {"r²SCAN+rVV10": 1.29, "HSE06-D3(BJ)": 1.93}, "band_edges_from_the_vacuum_eV": {"r²SCAN+rVV10": {"highest_filled": -4.28, "lowest_empty": -2.99}, "HSE06-D3(BJ)": {"highest_filled": -4.64, "lowest_empty": -2.71}}, "dipole_e_Å": 1.06}, {"state": "the leaving gas", "is": "a molecule of HCl", "lengths_Å": {"Cl121–H119": 1.28}, "stiff_vibrations_per_cm": [2973], "bonded_neighbours_Å": {"H119": "Cl121 1.28", "Cl121": "H119 1.28"}, "bader_charges_e": {"H119": 0.29, "Cl121": -0.29}, "homo_lumo_gap_eV": {"r²SCAN+rVV10": 7.79, "HSE06-D3(BJ)": 8.31}}]}, "structures": {"about": "Positions in Å of the reacting groups and the atoms that hold them, with the vacuum along +z. The slab is periodic in its plane, so two bonded atoms may be printed a cell apart. The minima and saddles are r²SCAN+rVV10's.", "the path's start": "C6 3.55 3.07 15.62; Si16 4.44 1.54 15.05; Si17 1.78 3.08 15.05; Si20 4.44 4.61 15.05; H119 3.57 3.10 16.73; Cl121 4.23 4.26 18.64", "the surface after the step": "C6 3.55 3.08 15.49; Si16 4.44 1.53 15.05; Si17 1.76 3.08 15.05; Si20 4.44 4.62 15.05"}, "notes_on_the_results": {"doubts": ["In the path's start the surface's own atoms have moments of 0.6 μB in all, where they had almost none. So an electron has already passed, or a bond has opened, and any value that counts from that state isn't from the unreacted gas.", "In the path's start the slab has no gap over its k-points, as where a carrier spreads through it, so its total moment is only the one that was imposed. "]}, "run_times": ["relaxations with the learned potential PET-MAD and D3(BJ) (120 atoms): 32 s on 8 vCPUs (AMD EPYC).", "search for the step's paths with the learned potential PET-MAD and D3(BJ) (121 atoms): 1,381 s on 16 vCPUs (AMD EPYC).", "single points of a molecule or a capped cluster in HSE06-D3(BJ), ωB97M-V, r²SCAN+rVV10, in a triple-zeta basis, in PySCF, 4 runs (1 to 14 atoms): 9 to 108 s each on 8 vCPUs (AMD EPYC).", "CCSD(T) of a molecule or a capped cluster in a triple-zeta basis, with MP2 in a quadruple-zeta one, in PySCF, 3 runs (1 to 14 atoms): 7 to 52 s each on 8 vCPUs (AMD EPYC).", "CCSD(T) of a molecule or a capped cluster in a triple-zeta basis, with MP2 in a quadruple-zeta one, in PySCF (13 atoms): 121 s on 16 vCPUs (AMD EPYC)."]}